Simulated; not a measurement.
{"formula": "Ti6ZnBi", "space_group": "Pm-3", "property": "surface energy and work function", "of": {"face": "(1 1 1)", "termination": "half a plane of Zn, with 3 Ti at 0.77 Å beneath it as cut"}, "method": {"name": "r²SCAN on a slab", "program": "dft", "known_error": "In our r²SCAN tests on four faces of Fe and Ni, work functions were 0.25 to 1.0 eV too low, and Fe's mean surface energy matched measurement; other magnets' are untested."}, "notes": ["The slab was started in the crystal's magnetic order, and no other was tried at the face.", "The surface stress is rough: in our test on one face of a metal, it went from 0.8 to 1.9 N/m with the mesh and the thickness.", "The moments are sizes, for each element's outermost atoms, however deep those lie. Each is within a sphere whose radius is about 0.4 of its atom's shortest bond, so a change in that bond at the face changes the value by that alone.", "The cut leaves half of one plane on each side, and a face that ends in a whole plane can have very different values.", "The slab is bare and stoichiometric. A learned potential (PET-OMat) chose its cut and starting positions, from which r²SCAN relaxed it. A reconstruction may have been missed, and no other thickness was tried.", "The values leave out spin–orbit coupling.", "The remaining notes are on the crystal's structure and ground state.", "r²SCAN can give a metal moments that are too large, or that the real one lacks, and can choose the wrong order."], "caution": "Some of these results are doubtful; see the notes after them.", "structure": {"cell": {"a": 5.194}, "sites": [["Ti", "6f", 0.2401, 0, 0.5], ["Zn", "1a", 0, 0, 0], ["Bi", "1b", 0.5, 0.5, 0.5]], "relaxed_in": "r²SCAN", "starting_structure": "a calculated one from the Open Quantum Materials Database", "slab": {"atoms": 64, "thickness_A": 12.0, "surface_cell": {"a": 7.35, "b": 12.72, "gamma": 89.8}}}, "values": {"surface_energy_J_per_m2": 1.59, "work_function_eV": 3.64, "tensile_surface_stress_averaged_over_directions_N_per_m": 0.3, "outer_atoms_move_out_from_slab_middle_A": {"Zn": -0.44}, "moment_within_spheres_of_topmost_atoms_μB": {"Ti": {"least": 0.29, "greatest": 0.95}}, "their_moment_within_spheres_in_the_crystal_μB": {"Ti": 0.52}}, "ground_state": {"method": "r²SCAN", "program": "dft", "energy_above_hull_meV_per_atom": 41, "magnetic_order": "antiferromagnetic", "kind_of_order_is_decided_in_this_method": false}, "notes_on_the_results": {"notes": ["Those differ slightly, which adds to the error of any difference between the runs, and can by itself fail a check.", "The cut breaks 32.1 Ti–Ti (2.70 to 3.21 Å), 12.8 Ti–Bi (2.91 to 2.95 Å) and 12.8 Ti–Zn (2.87 to 2.90 Å) bonds per nm², for the two new faces together.", "Another cut of this face gives 1.6 J/m², as the mean of its two sides.", "The remaining notes are on the crystal's structure and ground state.", "The magnetic order is undecided, since the lowest states are too close to rank with confidence.", "In its magnetic order, a distortion strains the crystal by up to 0.2% and shifts atoms by up to 0.03 Å, which is averaged out in the structure that is given."]}, "run_times": {"this_property": ["The learned potential PET-OMat, first guess at the structure, which DFT may not use (16 atoms): 10 s on 4 vCPUs (AMD EPYC).", "The learned potential PET-OMat, screening and relaxations of candidate slabs, 3 runs (at most 96 atoms): from 42 s (1 face) to 2.3 min (7 faces) on 16 vCPUs (AMD EPYC), summing to 4.9 min.", "r²SCAN relaxation in a fixed cell, 5 runs (spin-polarised, cell with vacuum): from 3.0 min (32 atoms, 25 k-points, 5 steps) to 21 min (64 atoms, 15 k-points, 5 steps) on 16 vCPUs (Intel Xeon), summing to 50 min.", "r²SCAN single point, 10 runs (spin-polarised): from 2.8 min (16 atoms, 832 k-points) to 35 min (64 atoms, 40 k-points, cell with vacuum) on 16 vCPUs, summing to 84 min.", "r²SCAN relaxation in a fixed cell, with its SCF unconverged (48 atoms, 20 k-points, spin-polarised, cell with vacuum): 69 min on 16 vCPUs (Intel Xeon).", "r²SCAN relaxation in a fixed cell, unfinished (48 atoms, 20 k-points, spin-polarised, cell with vacuum): 10 h on 32 vCPUs (Intel Xeon).", "r²SCAN relaxation in a fixed cell (48 atoms, 20 k-points, spin-polarised, cell with vacuum, 6 steps): 58 min on 16 vCPUs (Intel Xeon).", "Together these used 391 vCPU-hours.", "These runs were for 7 cuts of its faces together."]}}